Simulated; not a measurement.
{"formula": "CaIn2As2", "space_group": "R-3m", "property": "Seebeck coefficient against doping and temperature", "of": {"carriers": "electrons"}, "method": {"name": "Boltzmann equation at a constant relaxation time, on r²SCAN's bands with spin–orbit coupling and without rVV10", "program": "The DFT code and BoltzTraP2 26.3.1", "known_error": "In our tests on 18 doped crystals with gaps under 1 eV in r²SCAN, it missed 76 measured coefficients by 24 μV/K in the median, and nine in ten by under 100. Our checks add no k-points between the lines that a note describes, so a value can occasionally be off by several times what they show, above all where many bands cross near an edge, as in a supercell."}, "notes": ["The undoped values hang on the gap, and the coefficient above all on the assumption that electrons and holes have the same relaxation time. At 300 K they hold only for a perfect crystal, since a real one's defects can outnumber so few carriers.", "Each mass is that of one parabolic band with as many electrons and the same conductivity or Seebeck coefficient. Those are of the electrons alone, and count the undoped crystal's own among them.", "The values without an axis are for grains of all orientations side by side.", "While one sign of carrier conducts, the coefficient depends on how the relaxation time changes with energy, and not on its length. The second set of values has scattering in proportion to the density of states, which in doped crystals missed measurements by more, nearly always falling short, and sometimes had the wrong sign.", "Doping only moves the Fermi level in the static crystal's bands, which is crude at 10²¹ per cm³. Phonon drag and polarons are left out, and whether the crystal can be so doped or so heated isn't calculated."], "caution": "Some of these results are doubtful; see the notes after them.", "structure": {"cell": {"a": 4.161, "c": 26.511}, "sites": [["Ca", "3a", 0, 0, 0], ["In", "6c", 0, 0, 0.4476], ["As", "6c", 0, 0, 0.265]], "relaxed_in": "r²SCAN+rVV10", "starting_structure": "a calculated one from the Alexandria database"}, "values": {"net_doping_per_cm3": [1e+18, 1e+19, 1e+20, 1e+21], "seebeck_coefficient_microvolt_per_K": {"300 K": [null, -120, -65, null], "600 K": [-310, -226, -122, null], "900 K": [-95, -279, -174, null]}, "seebeck_coefficient_with_scattering_by_density_of_states_microvolt_per_K": {"300 K": [null, 37, -17, null], "600 K": [-197, null, 4, null], "900 K": [-128, -108, -5, null]}, "seebeck_coefficient_by_axis_microvolt_per_K": {"a": {"300 K": [-179, -127, -66, null], "600 K": [-354, -234, -124, null], "900 K": [-254, -309, -182, null]}, "c": {"300 K": [null, -113, -65, null], "600 K": [null, -217, -119, null], "900 K": [15, -245, -164, null]}}, "conductivity_over_relaxation_time_1e18_per_ohm_m_s": {"300 K": [0.39, 2.3, 13, null], "600 K": [0.25, 1.8, 12, null], "900 K": [0.64, 1.5, 11, null]}, "conductivity_over_relaxation_time_by_axis_1e18_per_ohm_m_s": {"a": {"300 K": [0.28, 1.8, 11, null], "600 K": [0.19, 1.4, 9.9, null], "900 K": [0.39, 1.2, 8.9, null]}, "c": {"300 K": [null, 3.2, 17, null], "600 K": [null, 2.5, 16, null], "900 K": [1.1, 2.1, 14, null]}}, "undoped_seebeck_coefficient_microvolt_per_K": {"300 K": -142, "600 K": -47, "900 K": -21}, "undoped_seebeck_coefficient_with_scattering_by_density_of_states_microvolt_per_K": {"300 K": -481, "600 K": -222, "900 K": -108}, "undoped_seebeck_coefficient_by_axis_microvolt_per_K": {"a": {"300 K": -455, "600 K": -270, "900 K": -202}, "c": {"300 K": null, "600 K": null, "900 K": 86}}, "undoped_conductivity_over_relaxation_time_1e18_per_ohm_m_s": {"300 K": null, "600 K": 0.12, "900 K": 0.62}, "undoped_conductivity_over_relaxation_time_by_axis_1e18_per_ohm_m_s": {"a": {"300 K": 0.0012, "600 K": 0.064, "900 K": 0.35}, "c": {"300 K": null, "600 K": null, "900 K": 1.2}}, "undoped_carriers_of_each_sign_per_cm3": {"300 K": 3500000000000000.0, "600 K": 2.9e+17, "900 K": 2.2e+18}, "fermi_level_above_the_conduction_band_bottom_eV": {"300 K": [0.04, 0.15, 0.28, null], "600 K": [-0.04, 0.09, 0.26, null], "900 K": [-0.1, 0.01, 0.22, null]}, "conductivity_mass_in_electron_masses": {"300 K": [0.073, 0.12, 0.22, null], "600 K": [0.13, 0.16, 0.24, null], "900 K": [0.19, 0.21, 0.27, null]}, "seebeck_mass_in_electron_masses": {"300 K": [null, 0.21, 0.48, null], "600 K": [0.19, 0.28, 0.49, null], "900 K": [0.35, 0.39, 0.55, null]}, "highest_power_factor_over_relaxation_time_1e10_W_per_m_K2_s": {"300 K": null, "600 K": 21, "900 K": 46}, "doping_at_that_power_factor_per_cm3": {"300 K": null, "600 K": 6e+20, "900 K": 8e+20}, "seebeck_coefficient_at_that_power_factor_microvolt_per_K": {"300 K": null, "600 K": -66, "900 K": -94}, "with_a_coefficient_of_at_least_100_microvolt_per_K": {"highest_power_factor_over_relaxation_time_1e10_W_per_m_K2_s": {"300 K": null, "600 K": 18, "900 K": 44}, "doping_at_that_power_factor_per_cm3": {"300 K": null, "600 K": 1e+20, "900 K": 6e+20}, "seebeck_coefficient_at_that_power_factor_microvolt_per_K": {"300 K": null, "600 K": -110, "900 K": -100}}, "gap_of_these_bands_eV": 0.3}, "ground_state": {"method": "r²SCAN+rVV10", "program": "dft", "energy_above_hull_meV_per_atom": 0, "magnetic_order": "none"}, "notes_on_the_results": {"notes": ["The undoped crystal's own electrons and holes change the coefficient by 10 μV/K or more up to 10¹⁸ per cm³ at 600 K and up to 10¹⁹ at 900 K, and the second set's often at heavier doping and lower temperature too. Those values hang on the gap, and on giving electrons and holes the same relaxation time. r²SCAN usually makes a gap too narrow. HSE06 gives these bands a gap of 0.44 eV.", "The bands have a gap of 0.30 eV, against a gap of 0.31 eV without spin–orbit coupling.", "Within 0.3 eV of their bottom, the conduction bands have minima at the zone-boundary point k = (0, 0, 1.5) (one valley) and at the zone-boundary point k = (0.5, 0, 0.5) (3 valleys, 0.16 eV higher). Here k is in the reciprocal axes of the conventional cell. Valleys with a barrier of under 15 meV between them count as one. Where two bands cross, the interpolation can make the crossing look like a valley.", "The sums count the calculated bands' states within 1.2 eV of the band edges, with BoltzTraP2's limit on the Fermi function's argument (fd._FD_XMAX) set to 60. For the second set, our script finds the mean squared velocity at each energy in bins of 0.005 meV, on up to eight randomly shifted k-meshes.", "BoltzTraP2 interpolated the bands from 1,019 k-points that symmetry leaves distinct, and misses further points near the edges by about 1 meV. The crystal's lattice planes lie up to 8.8 Å apart, so each k-point near a band edge was put on a line of 16 across the zone, at right angles to those planes. As a check, the sums were repeated with lines of half as many, and with a Fourier series that is smoother from one line to the next, and on a coarser mesh of the interpolated bands, each time with other random shifts. That changes the given tables of Seebeck coefficients and conductivities by 5% or less, with a coefficient's size taken as at least 86 μV/K and at most 500. Any that it changes by over 5%, or doesn't give, is null, as is an axis's coefficient wherever its conductivity is. So is any mass or power factor that rests on one, or itself changes by over 10%, or whose best doping isn't settled.", "A Seebeck coefficient is also null where the Fermi level would lie over 0.5 eV beyond the gap, which wasn't calculated.", "The highest power factor is sought among the dopings of 10¹⁷ to 10²¹ per cm³ that give the coefficient the carriers' own sign, and leave the Fermi level within 0.5 eV of the gap. At 600 and 900 K it is still rising at one of those limits. At 600 and 900 K its coefficient is under 100 μV/K in size, so the carriers' own conduction of heat would leave a poor thermoelectric.", "The remaining notes are on the crystal's structure and ground state.", "In r²SCAN+rVV10, a gap as narrow as this crystal's is often half the real one, or less."]}, "run_times": {"this_property": ["r²SCAN single point, 2 runs (5 atoms): 6 s (100 k-points) and 8 s (392 k-points) on 4 vCPUs (AMD EPYC).", "r²SCAN single point with band energies, 3 runs (5 atoms, 242 k-points): from 5 s (bands at 3 k-points) to 10 s (bands at 104 k-points) on 4 vCPUs (AMD EPYC), summing to 21 s.", "r²SCAN+SOC single point with band energies, 3 runs (5 atoms, 196 k-points): from 6 s (bands at 52 k-points) to 13 s (bands at 48 k-points) on 16 vCPUs, summing to 28 s.", "r²SCAN+SOC single point with band energies (5 atoms, 196 k-points, bands at 19 k-points): 22 s on 4 vCPUs (Intel Xeon).", "r²SCAN+SOC single point with band energies, 4 runs (5 atoms, 196 k-points, bands at 220 k-points): 45 s to 2.1 min each on 4 vCPUs, summing to 4.9 min.", "BoltzTraP2, band interpolation and Boltzmann transport, 4 runs (5 atoms, 6 bands): from 31 s to 70 s (both of those: 1,019 irreducible k-points) on 4 vCPUs (AMD EPYC), summing to 3.3 min.", "BoltzTraP2, band interpolation and search for valleys (5 atoms, 6 bands, 145 irreducible k-points): 8 s on 4 vCPUs (AMD EPYC).", "Together these used 44 vCPU-minutes."]}}